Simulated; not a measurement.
{"formula": "MgS", "space_group": "P6_3mc", "property": "spontaneous polarisation and its reversal", "method": {"name": "r²SCAN, by the Berry phase along a path from a relaxed non-polar structure, at 0 K", "program": "The DFT code, with our own scripts for that structure, the path, the branch and the barrier", "known_error": "In our tests on 22 ferroelectric phases, the polarisation at 0 K was typically 28% from the one measured at finite temperature and usually too high, by half or more in all five with barriers under 5 meV per atom. At worst it was 6.6 times the measured one in SrBi₂Ta₂O₉ and 3.5 times in Sn₂P₂S₆, or 1.9 and 2.3 times other published values, which we took up only after seeing those misses. No measurement tests the barrier or the field."}, "notes": ["The polarisation is the change from the reference, a non-polar structure halfway to the reversed crystal, on the one branch that the Berry phase follows over 6 points of a path from there to the crystal, which are interpolated and not relaxed. It is the charge that this route carries, and one that moves other atoms, or turns whole molecules, can give another size or the opposite sign.", "The reference was relaxed with its symmetry held, and is given with its own axes, origin and order of sites.", "The shifts of the crystal's sites run from the reference to the crystal, and are measured from the mean of the S atoms.", "The ideal field comes from the path's steepest slope of the energy against the polarisation, with the whole crystal turning over at once. Real crystals switch at far lower fields, by moving the walls between domains, if they don't break down first.", "References were sought only in the crystal's primitive cell. An antipolar order that needs a larger cell wasn't tried, and could lie far lower, even below the crystal.", "The remaining notes are on the crystal's structure and ground state.", "The gap in r²SCAN is typically 20 to 30% too narrow, by our tests."], "caution": "Some of these results are doubtful; see the notes after them.", "structure": {"cell": {"a": 4.029, "c": 6.455}, "sites": [["Mg", "2b", "1/3", "2/3", 0], ["S", "2b", "1/3", "2/3", 0.3806]], "relaxed_in": "r²SCAN", "starting_structure": "a calculated one from the Open Quantum Materials Database"}, "values": {"spontaneous_polarisation_μC_per_cm2": 54.4, "switching_barrier_upper_bound_meV_per_atom": 39.2, "polar_well_depth_upper_bound_meV_per_atom": -22.5, "ideal_switching_field_upper_bound_MV_per_cm": 18.8, "its_components_along_the_axes_μC_per_cm2": {"c": 54.4}, "quanta_between_branches_μC_per_cm2": {"c": 114}, "shifts_along_the_polarisation_Å": {"Mg": 0.77, "S": 0.0}, "reference_band_gap_eV": 3.65, "reference_energy_above_the_crystal_meV_per_atom": 25.3, "reference_structure": {"space_group": "P6_3/mmc", "cell": {"a": 4.295, "c": 5.288}, "sites": [["Mg", "2c", "1/3", "2/3", 0.25], ["S", "2d", "1/3", "2/3", 0.75]]}}, "ground_state": {"method": "r²SCAN", "program": "dft", "energy_above_hull_meV_per_atom": 23, "magnetic_order": "none"}, "notes_on_the_results": {"notes": ["The path has a hump, 54% of the way from the crystal to the reference. It may be far smaller or absent on a better path, and another route could be easier. Without the hump, the barrier would be the reference's own height.", "The path has a gap at every point that was calculated.", "The search went on to far references, which take a large shear, or a shift of over 1.2 Å for some atom or 0.56 Å as a root mean square. Their paths' values are printed only for comparison, since a real crystal may well not switch by so long a route.", "A far one, in space group Fm-3m, lies 22.5 meV per atom below the crystal, which is lower than any near one, and so sets the depth of the polar well. Its unrelaxed path's barrier is 110 meV per atom from the crystal's side and 132 from that lower structure's, and it carries 54.4 μC/cm².", "A far reference lies below the crystal, so the crystal is at best metastable.", "The remaining notes are on the crystal's structure and ground state.", "The crystal lies 23 meV per atom above another structure of this formula, a measured one (COD 9008672) in space group Fm-3m."]}, "run_times": {"this_property": ["r²SCAN relaxation, 4 runs (4 atoms): from 6 s (135 k-points, 2 steps) to 11 s (108 k-points, 10 steps) on 4 vCPUs (AMD EPYC), summing to 32 s.", "r²SCAN single point, 3 runs: from 4 s (2 atoms, 1,024 k-points) to 6 s (4 atoms, 490 k-points) on 4 vCPUs (AMD EPYC), summing to 16 s.", "r²SCAN single point with band energies, 5 runs: from 4 s (4 atoms, 135 k-points, bands at 3 k-points) to 6 s (2 atoms, 6×6×6 k-mesh, bands at 68 k-points) on 4 vCPUs (AMD EPYC), summing to 25 s.", "r²SCAN single point with Berry-phase polarisation, 16 runs (4 atoms): from 5 s (180 k-points) to 7 s (245 k-points) on 4 vCPUs (AMD EPYC), summing to 94 s.", "Together these used 11 vCPU-minutes."]}}